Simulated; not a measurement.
{"material": "amorphous SiO₂/largely crystalline HfO₂ with an oxide layer of 50% Na and 50% Tc, at 10.9×10¹⁴ cations/cm²", "family": "thinner and thicker dipole layers between amorphous silica and largely crystalline hafnia", "design": {"dopant": "Na", "codopant": "Tc", "share": 50, "cations": 12}, "added_cations_1e14_per_cm2": {"Na": 5.44, "Tc": 5.44}, "method": "Learned potentials made this structure. NEP89 quenched the two films, and PET-MAD relaxed them, and then, with every mass set to 25 u, melted the middle of the stack at 5000 K, held it at 3200 K for 4.5 ps, cooled it to 1400 K in 9 ps and then to 100 K, and relaxed it. r²SCAN at 500 eV (PAW, Γ point, dipole correction) then relaxed it for up to 12 steps, towards 0.12 eV/Å. Atoms tagged 0 stayed where the potentials put them, and those tagged 2 moved as one body. The undoped stacks' and crystalline oxides' values were calculated beforehand in the DFT code, with the same PAW files. A threshold shift is the vacuum step of a blank, which is the same stack with a layer of HfO₂, less this stack's. In trials with Tc alone, at eight cations a cell, no chain of bonds joined the silica to the hafnia in 8 of 11 cells. The shift of such a cell is that of two separate faces with the oxide between them, and not of a bonded gate stack. The blank's layer has as many cations as this one. What HSE06 adds to the blank is taken from a blank with eight. No cell was tested for whether bonds still join the silica to the hafnia.", "check_against_measurements": "At this dose the method failed its check. With La, Al and Y, mean shifts from the blank were 0.37 V off, where predicting no shift gives 0.29, though the three came out in the measured order. From the stack with no layer, which wasn't the check's zero, they were 0.20 V off. The measured values were interpolated or scaled from other doses, and the other elements and quantities are unchecked at this one. No measured shift was compared for Na. No measured shift was compared for Tc.", "limits": "There is no silicon channel, gate metal or fixed charge, and the layer was put at the interface by hand. The potentials have no explicit long-range electrostatics. PET-MAD's energies favour large dipoles more than r²SCAN's do, so it probably exaggerates differences between layers. The slab's free faces can set its gap. The melt's height is fixed by an assumed volume for each oxide, which the added thickness mostly repeats.", "note": "This is one small glass. Its step scatters from glass to glass by 0.6 to 1.2 V, depending on the layer, so only the mean of many is a prediction. A state's shares are as the DFT code divides it among the atoms, and another division would give other shares.", "zero_of_the_shifts": "The blank only adds HfO₂ to HfO₂, which should shift nothing, yet its vacuum step lies 0.41 ± 0.05 V from that of the stack with no layer, for an unknown cause. So the zero of these shifts is unsure by about that much, and those from the blank were mostly more negative than the measured ones.", "left_out_of_the_mean_because": "the gap was under 0.2 eV", "r2SCAN": {"vacuum_step_hafnia_less_silica_eV": 1.527, "slab_gap_eV": 0.072, "highest_filled_state_shares": {"O": 0.4, "Si": 0.0, "Hf": 0.02, "Tc": 0.57, "Na": 0.0}, "lowest_empty_state_shares": {"O": 0.49, "Si": 0.0, "Hf": 0.01, "Tc": 0.5, "Na": 0.01}, "threshold_shift_V": -2.884, "largest_force_left_eV_per_angstrom": 0.193, "dopants": {"Na": {"effective_coordination_number": 4.93, "oxygen_bond_angstrom": 2.397, "share_of_its_oxygens_on_Si": 0.1, "share_of_its_oxygens_on_Hf": 0.43}, "Tc": {"effective_coordination_number": 4.03, "oxygen_bond_angstrom": 1.737, "share_of_its_oxygens_on_Si": 0.0, "share_of_its_oxygens_on_Hf": 0.25}}, "Si_O_Si_bridges": 48, "oxygens_on_one_Si": 0, "O_O_bonds": 1}, "structure_from_the_learned_potentials": {"cell_angstrom": [10.5, 10.5, 32.0], "elements": "O Si O Si O O O Si Si Si Si O O O O O O O Si O O O O O O O O Si Si O O O Si Si Si Si O O O O O Si O Si Si O O Si O O O Si Si Si O O Si O O O O O O O O O O Si Si O O Si O O O O Hf O Hf O Hf O O O O O O O Hf O O O O Hf O Hf Hf Hf Hf Hf O O O O O O O O Hf Hf O O O O O O O O Hf Hf O O Hf O Hf O O Hf O Hf O Hf O O Hf O Hf O Hf Hf O Hf O O O O O Tc Tc O O O O O O O O O O O Tc Na O O Na O O Na Na O O Na O O Tc Na Tc O Tc O", "tags": "111000110111011110001100110111010010110011110001111000000001000001000001122112111111121221121221221122221211112111222112122222222112112122121122111111111111111111111111111111111111", "positions_angstrom": [[8.361, 5.354, 12.096], [3.451, 2.237, 11.998], [6.494, 2.339, 10.024], [8.991, 2.382, 6.372], [5.299, 9.043, 7.271], [9.316, 6.219, 5.286], [2.424, 1.193, 12.721], [8.891, 0.865, 11.494], [4.609, 7.704, 7.854], [2.162, 4.871, 11.414], [6.353, 2.404, 11.648], [1.757, 0.133, 10.397], [9.418, 9.768, 7.633], [10.37, 1.337, 11.984], [7.157, 5.282, 9.78], [3.03, 6.282, 11.373], [4.391, 5.168, 9.509], [3.86, 3.095, 8.159], [1.38, 1.75, 6.731], [6.755, 5.609, 5.278], [2.977, 3.762, 12.292], [4.607, 7.728, 9.518], [10.026, 8.776, 5.285], [5.055, 3.831, 6.02], [6.26, 3.961, 12.02], [8.755, 1.102, 9.904], [8.08, 2.36, 7.726], [4.412, 6.428, 10.517], [9.798, 5.82, 11.474], [9.871, 7.317, 12.057], [10.437, 7.407, 7.484], [7.676, 1.64, 12.256], [5.292, 5.45, 5.952], [2.692, 6.386, 6.303], [2.705, 0.987, 9.407], [8.342, 5.941, 8.912], [5.744, 6.455, 11.497], [9.678, 5.729, 9.849], [0.071, 2.704, 6.644], [8.96, 0.892, 5.667], [2.003, 4.368, 9.86], [1.255, 0.43, 11.908], [0.632, 5.04, 11.966], [10.103, 8.779, 11.496], [9.948, 10.167, 6.135], [8.339, 5.241, 7.471], [8.464, 3.611, 5.453], [7.501, 1.566, 8.991], [8.772, 9.738, 11.702], [0.792, 9.449, 12.365], [4.995, 1.82, 12.324], [4.161, 2.634, 6.637], [5.199, 0.071, 7.786], [8.218, 5.172, 5.852], [0.951, 0.298, 6.133], [2.693, 2.35, 5.965], [10.4, 7.28, 5.853], [2.547, 5.174, 7.396], [3.906, 0.121, 8.764], [10.33, 8.687, 9.89], [8.208, 7.57, 8.752], [5.4, 6.366, 7.319], [3.919, 6.022, 5.269], [6.625, 0.3, 8.494], [1.715, 1.569, 8.294], [3.348, 2.077, 10.402], [4.995, 1.237, 6.66], [9.597, 8.398, 8.483], [3.162, 4.442, 8.724], [3.12, 7.67, 7.197], [1.366, 6.71, 5.451], [6.899, 5.276, 11.384], [0.943, 2.007, 15.573], [1.714, 9.675, 26.727], [1.714, 6.177, 26.731], [5.563, 7.458, 22.189], [1.656, 4.323, 22.574], [1.712, 2.675, 26.728], [6.877, 2.716, 19.534], [8.554, 2.434, 22.58], [6.381, 7.994, 18.896], [3.77, 0.81, 21.376], [0.521, 2.631, 23.082], [6.853, 1.226, 18.113], [4.909, 3.015, 19.658], [4.119, 4.428, 24.718], [8.891, 1.69, 19.497], [9.368, 4.433, 24.716], [2.864, 7.926, 26.303], [5.836, 9.849, 23.073], [3.94, 9.126, 14.53], [9.372, 7.925, 24.718], [8.162, 6.081, 22.733], [2.861, 0.926, 26.3], [6.639, 0.928, 24.914], [7.328, 0.831, 22.785], [0.278, 9.675, 25.198], [5.529, 6.177, 25.202], [10.006, 2.49, 21.14], [4.507, 6.142, 21.048], [9.365, 0.932, 24.715], [1.394, 4.428, 24.913], [9.405, 9.679, 26.666], [9.403, 2.68, 26.667], [3.115, 7.636, 21.398], [9.406, 6.177, 26.673], [7.66, 7.558, 20.374], [0.943, 2.76, 18.268], [1.952, 0.903, 22.671], [7.501, 4.235, 22.608], [6.643, 4.428, 24.912], [9.27, 4.719, 17.801], [5.137, 6.42, 19.222], [2.317, 5.801, 17.187], [4.115, 0.927, 24.717], [6.966, 6.177, 26.73], [4.156, 9.678, 26.675], [5.226, 9.228, 19.886], [4.55, 2.752, 21.651], [8.11, 0.928, 26.299], [2.951, 2.703, 22.888], [4.156, 6.175, 26.671], [8.115, 7.926, 26.302], [1.398, 7.926, 24.912], [2.861, 4.425, 26.302], [6.962, 2.679, 26.729], [6.646, 7.926, 24.913], [5.525, 2.678, 25.201], [6.964, 9.676, 26.728], [4.436, 9.343, 21.741], [0.395, 4.227, 21.043], [5.526, 9.676, 25.202], [6.616, 4.05, 17.798], [2.164, 8.552, 18.72], [0.276, 2.678, 25.198], [8.081, 3.948, 20.634], [8.113, 4.428, 26.301], [1.39, 0.926, 24.911], [7.522, 7.916, 22.315], [0.278, 6.178, 25.202], [0.981, 6.19, 23.097], [1.51, 8.108, 22.65], [4.12, 7.933, 24.72], [4.152, 2.677, 26.67], [10.243, 7.289, 18.321], [0.204, 5.232, 15.358], [1.279, 7.841, 15.621], [1.63, 6.159, 15.654], [5.534, 8.531, 14.64], [0.472, 9.74, 23.13], [7.902, 9.341, 18.275], [2.574, 0.626, 17.482], [0.9, 1.109, 21.024], [6.462, 1.454, 21.04], [7.352, 6.703, 17.291], [5.734, 4.689, 21.805], [8.312, 9.749, 22.226], [7.923, 4.609, 15.366], [10.325, 10.066, 18.69], [5.954, 2.617, 23.166], [7.819, 5.052, 17.009], [2.883, 9.133, 16.553], [3.201, 3.191, 16.686], [3.21, 4.631, 21.304], [6.619, 8.714, 10.921], [2.877, 9.576, 22.993], [6.341, 8.947, 13.184], [9.406, 5.838, 20.249], [4.467, 0.664, 18.926], [0.368, 8.121, 20.866], [9.121, 0.918, 16.612], [4.2, 4.668, 18.036], [6.381, 9.348, 16.068], [2.753, 5.81, 14.433], [0.526, 8.534, 19.15], [9.854, 3.314, 14.606], [8.537, 0.47, 18.113], [5.561, 6.856, 14.828], [1.888, 2.146, 17.002], [5.437, 8.84, 17.038]]}, "structure_after_r2SCAN": {"cell_angstrom": [10.5, 10.5, 32.0], "elements": "O Si O Si O O O Si Si Si Si O O O O O O O Si O O O O O O O O Si Si O O O Si Si Si Si O O O O O Si O Si Si O O Si O O O Si Si Si O O Si O O O O O O O O O O Si Si O O Si O O O O Hf O Hf O Hf O O O O O O O Hf O O O O Hf O Hf Hf Hf Hf Hf O O O O O O O O Hf Hf O O O O O O O O Hf Hf O O Hf O Hf O O Hf O Hf O Hf O O Hf O Hf O Hf Hf O Hf O O O O O Tc Tc O O O O O O O O O O O Tc Na O O Na O O Na Na O O Na O O Tc Na Tc O Tc O", "tags": "111000110111011110001100110111010010110011110001111000000001000001000001122112111111121221121221221122221211112111222112122222222112112122121122111111111111111111111111111111111111", "positions_angstrom": [[8.338, 5.34, 12.05], [3.449, 2.248, 12.003], [6.483, 2.335, 10.012], [8.991, 2.382, 6.372], [5.299, 9.043, 7.271], [9.316, 6.219, 5.286], [2.428, 1.19, 12.697], [8.888, 0.846, 11.493], [4.609, 7.704, 7.854], [2.152, 4.886, 11.431], [6.34, 2.392, 11.647], [1.782, 0.108, 10.393], [9.418, 9.768, 7.633], [10.378, 1.31, 11.889], [7.144, 5.278, 9.75], [3.01, 6.3, 11.297], [4.404, 5.182, 9.468], [3.86, 3.095, 8.159], [1.38, 1.75, 6.731], [6.755, 5.609, 5.278], [2.999, 3.78, 12.272], [4.598, 7.736, 9.498], [10.026, 8.776, 5.285], [5.055, 3.831, 6.02], [6.231, 3.955, 11.976], [8.742, 1.073, 9.892], [8.08, 2.36, 7.726], [4.407, 6.432, 10.495], [9.783, 5.783, 11.454], [9.868, 7.287, 12.016], [10.437, 7.407, 7.484], [7.663, 1.624, 12.22], [5.292, 5.45, 5.952], [2.692, 6.386, 6.303], [2.706, 0.986, 9.422], [8.342, 5.941, 8.912], [5.738, 6.452, 11.462], [9.676, 5.716, 9.818], [0.071, 2.704, 6.644], [8.96, 0.892, 5.667], [2.019, 4.362, 9.857], [1.256, 0.417, 11.905], [0.594, 4.969, 11.878], [10.089, 8.765, 11.504], [9.948, 10.167, 6.135], [8.339, 5.241, 7.471], [8.464, 3.611, 5.453], [7.498, 1.564, 9.001], [8.748, 9.716, 11.71], [0.787, 9.436, 12.34], [4.987, 1.818, 12.318], [4.161, 2.634, 6.637], [5.199, 0.071, 7.786], [8.218, 5.172, 5.852], [0.951, 0.298, 6.133], [2.693, 2.35, 5.965], [10.4, 7.28, 5.853], [2.547, 5.174, 7.396], [3.906, 0.121, 8.764], [10.319, 8.693, 9.883], [8.208, 7.57, 8.752], [5.4, 6.366, 7.319], [3.919, 6.022, 5.269], [6.625, 0.3, 8.494], [1.715, 1.569, 8.294], [3.352, 2.083, 10.397], [4.995, 1.237, 6.66], [9.597, 8.398, 8.483], [3.162, 4.442, 8.724], [3.12, 7.67, 7.197], [1.366, 6.71, 5.451], [6.88, 5.268, 11.361], [0.438, 2.084, 14.69], [0.455, 10.003, 26.287], [0.456, 6.506, 26.291], [4.334, 7.766, 21.789], [0.462, 4.655, 22.13], [0.454, 3.003, 26.287], [5.754, 3.045, 19.124], [7.321, 2.776, 22.2], [5.353, 8.334, 18.603], [2.58, 1.13, 20.931], [-0.686, 2.969, 22.657], [5.747, 1.657, 17.635], [3.766, 3.368, 19.182], [2.86, 4.756, 24.278], [7.74, 2.086, 19.098], [8.11, 4.761, 24.276], [1.606, 8.254, 25.863], [4.631, 10.139, 22.638], [2.979, 8.927, 14.185], [8.114, 8.253, 24.278], [6.896, 6.428, 22.404], [1.603, 1.254, 25.86], [5.381, 1.256, 24.474], [6.099, 1.18, 22.376], [-0.98, 10.004, 24.758], [4.271, 6.505, 24.762], [8.79, 2.823, 20.761], [3.329, 6.468, 20.591], [8.107, 1.26, 24.275], [0.135, 4.756, 24.473], [8.146, 10.008, 26.226], [8.145, 3.008, 26.227], [1.916, 7.951, 20.958], [8.148, 6.505, 26.233], [6.538, 7.927, 20.108], [0.401, 3.105, 17.225], [0.758, 1.233, 22.229], [6.269, 4.578, 22.217], [5.385, 4.757, 24.472], [8.329, 4.923, 17.545], [4.087, 6.737, 18.808], [1.851, 6.401, 16.557], [2.856, 1.255, 24.277], [5.707, 6.505, 26.29], [2.897, 10.006, 26.235], [4.074, 9.529, 19.467], [3.341, 3.098, 21.182], [6.852, 1.256, 25.859], [1.751, 3.033, 22.43], [2.897, 6.503, 26.231], [6.856, 8.254, 25.861], [0.14, 8.255, 24.471], [1.603, 4.753, 25.861], [5.704, 3.007, 26.288], [5.387, 8.254, 24.473], [4.267, 3.006, 24.761], [5.706, 10.004, 26.288], [3.222, 9.647, 21.296], [-0.769, 4.529, 20.59], [4.268, 10.004, 24.762], [5.634, 4.441, 17.353], [1.122, 9.116, 18.37], [-0.982, 3.006, 24.758], [6.901, 4.326, 20.261], [6.854, 4.756, 25.861], [0.132, 1.255, 24.471], [6.275, 8.288, 22.06], [-0.98, 6.506, 24.762], [-0.258, 6.518, 22.645], [0.31, 8.434, 22.214], [2.862, 8.261, 24.28], [2.894, 3.005, 26.23], [9.369, 7.543, 17.879], [-0.314, 5.297, 15.032], [0.315, 8.045, 14.98], [0.95, 6.462, 15.092], [4.633, 8.57, 14.356], [-0.727, 10.059, 22.694], [6.694, 9.767, 17.965], [2.117, 0.938, 16.664], [-0.3, 1.447, 20.594], [5.272, 1.796, 20.604], [6.568, 7.069, 17.085], [4.518, 5.019, 21.388], [7.106, 10.098, 21.9], [7.16, 5.081, 15.082], [9.166, 10.346, 18.153], [4.698, 2.94, 22.733], [6.931, 5.42, 16.729], [2.039, 9.17, 16.318], [2.664, 3.505, 15.684], [2.013, 4.972, 20.865], [6.559, 8.761, 11.072], [1.676, 9.906, 22.55], [5.431, 9.113, 12.909], [8.279, 6.273, 20.058], [3.485, 1.009, 18.569], [-0.821, 8.511, 20.424], [8.095, 1.404, 16.194], [3.3, 4.934, 17.522], [5.374, 9.646, 15.667], [2.001, 6.157, 13.779], [-0.535, 8.899, 18.71], [9.057, 3.389, 15.572], [7.454, 0.854, 17.664], [4.935, 6.92, 14.542], [1.416, 2.397, 16.061], [4.446, 8.903, 16.516]]}, "run_times": ["melt and quench of 2 cells with the learned potential PET-MAD, 64 runs (180 atoms): 3,535 to 6,091 s each on 4 vCPUs (AMD EPYC).", "r²SCAN relaxation, 128 runs (180 atoms): 208 to 1,401 s each on 16 vCPUs (AMD EPYC, Intel Xeon).", "HSE06 single point (180 atoms): 2,008 s on 16 vCPUs (AMD EPYC)."]}